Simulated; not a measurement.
{"formula": "GeSi2As3", "space_group": "C2/m", "property": "electric field gradients and quadrupole couplings", "method": {"name": "r²SCAN+rVV10", "program": "dft", "known_error": "In our tests on 74 crystals, 83 quadrupole couplings of various elements lay typically 10% from the measured ones, and within 25% four times in five, though small ones can be far off."}, "notes": ["The gradients are for atoms at rest. Vzz is the tensor's principal value of largest size. A coupling is the size of eQVzz/h, for the isotope's tabulated quadrupole moment Q (Stone, IAEA, INDC(NDS)-0833, 2021). A site's number counts its element's sites in the structure's order."], "caution": "The crystal's structure or ground state is in some doubt; see the notes after the results.", "values": {"sites": {"Ge": {"Vzz_1e21_V_per_m2": -4.97, "asymmetry": 0.14, "isotope": "73Ge", "quadrupole_coupling_size_MHz": 23.5, "highest_NQR_line_MHz": 3.92}, "Si1": {"Vzz_1e21_V_per_m2": -0.98, "asymmetry": 0.07}, "Si2": {"Vzz_1e21_V_per_m2": -2.46, "asymmetry": 0.12}, "As1": {"Vzz_1e21_V_per_m2": -8.12, "asymmetry": 0.17, "Vzz_axis": "at 51° to its shortest bond (to Si)", "isotope": "75As", "quadrupole_coupling_size_MHz": 61.0, "highest_NQR_line_MHz": 30.7}, "As2": {"Vzz_1e21_V_per_m2": -10.8, "asymmetry": 0.39, "Vzz_axis": "at 56° to its shortest bond (to Si)", "isotope": "75As", "quadrupole_coupling_size_MHz": 81.1, "highest_NQR_line_MHz": 41.6}, "As3": {"Vzz_1e21_V_per_m2": -8.2, "asymmetry": 0.1, "Vzz_axis": "at 58° to its shortest bond (to Si)", "isotope": "75As", "quadrupole_coupling_size_MHz": 61.6, "highest_NQR_line_MHz": 30.9}}}, "structure": {"cell": {"a": 16.197, "b": 3.702, "c": 9.669, "beta": 106.38}, "sites": [["Ge", "4i", 0.1322, 0, 0.416], ["Si", "4i", 0.2384, 0, 0.2878], ["Si", "4i", 0.4344, 0, 0.9093], ["As", "4i", 0.1492, 0, 0.0469], ["As", "4i", 0.1652, 0, 0.6791], ["As", "4i", 0.4656, 0, 0.6804]], "relaxed_in": "r²SCAN+rVV10", "starting_structure": "a calculated one from the Open Quantum Materials Database"}, "ground_state": {"method": "r²SCAN+rVV10", "program": "dft", "energy_above_hull_meV_per_atom": 7, "magnetic_order": "none"}, "notes_on_the_results": {"notes": ["By Löwdin's projections, As1's p orbital along the axis of Vzz holds 1.32 electrons, and the two across it 1.08 each on average; As2's p orbital along the axis of Vzz holds 1.31 electrons, and the two across it 1.05 each on average; As3's p orbital along the axis of Vzz holds 1.30 electrons, and the two across it 1.07 each on average. These counts move charge from anions to cations, so they compare only between sites with like neighbours, and to about 0.03 electron. In our tests such counts followed large changes of a gradient, but not always those of about 10%.", "The remaining notes are on the crystal's structure and ground state.", "The crystal lies 7 meV per atom above another structure of this formula, one from OQMD in space group C2/m too but with its atoms arranged differently.", "At its size, the gap in r²SCAN+rVV10 is typically 20 to 40% too narrow, by our tests, and can be under half the real one."]}, "run_times": {"this_property": ["r²SCAN+rVV10 single point with electric field gradients (12 atoms, 144 k-points): 8 s on 16 vCPUs (AMD EPYC).", "r²SCAN+rVV10 single point (12 atoms, 144 k-points): 12 s on 16 vCPUs (AMD EPYC).", "Together these used 5.3 vCPU-minutes."]}}